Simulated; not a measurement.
{"formula": "Cu3Ga3Te4Se2", "space_group": "C2", "property": "point defect", "of": {"defect": "F on Te's site", "site": ["Te", "4c", 0.0811, 0.7529, 0.0913]}, "method": {"name": "r²SCAN+rVV10 supercell at one k-point, searched from several starting structures in PBEsol, corrected for its size, and set against HSE06's band edges", "program": "VASP 6.6.1, with our DFT code for the band edges and the permittivity, and pydefect 0.10.1 for the correction", "known_error": "Twenty donors' levels were 0.15 eV from measured ones on average, but the seven deeper than 0.1 eV were 0.4 off and the worst 1.4; formation energies were 0.5 eV off for Schottky and Frenkel pairs, nearly all in halides, and a like calculation of neutral oxygen vacancies was 0.8 eV off."}, "notes": ["Charges from +1 to −1 were calculated, in a supercell of 96 atoms whose images lie 11.7 Å apart. There, at one mean-value k-point, away from Γ, VASP relaxed 13 defect structures with PBEsol, and then, with r²SCAN+rVV10, the best at each charge that the defect held. A relaxation stops, often at its first step in the second functional, once it is predicted to gain under 4 meV more in the first or 8 meV in the second, and that gain is counted. One that runs out of steps may have up to 50 meV left. The size correction (after Kumagai and Oba) uses a static permittivity of 12.6 to 13.5 by axis. Of three sites it is on the one that is lowest at a charge of +1, by 0.06 and 0.10 eV in PBEsol. Its other charges were started only there, and on another site its levels may differ. Of the four sites that Te has, only three were calculated.", "F₂ is taken as no richer than at 1000 K and 1 bar, and all else is at 0 K.", "Only the nearest neighbours are listed, so longer bonds may be left out.", "The remaining notes are on the crystal's structure and ground state.", "r²SCAN+rVV10 puts Cu's and Ag's filled d levels too high, so such a compound's gap is typically 0.6 to 1.1 eV too narrow, and can close.", "With spin–orbit coupling a gap in r²SCAN+rVV10 is usually too narrow, so it needn't be nearer the real one than the gap without."], "caution": "The crystal's structure or ground state is in some doubt; see the notes after the results.", "structure": {"cell": {"a": 35.382, "b": 5.875, "c": 5.86, "beta": 99.27}, "sites": [["Cu", "4c", 0.0363, 0, 0.2854], ["Cu", "4c", 0.1253, 0.5145, 0.3844], ["Cu", "4c", 0.2057, 0.5201, 0.9399], ["Ga", "4c", 0.0385, 0.498, 0.7887], ["Ga", "4c", 0.1246, 0.9961, 0.865], ["Ga", "4c", 0.2066, 0.9907, 0.4686], ["Te", "4c", 0.0812, 0.2501, 0.5629], ["Te", "4c", 0.0811, 0.7529, 0.0913], ["Te", "4c", 0.1663, 0.2633, 0.1652], ["Te", "4c", 0.2499, 0.2538, 0.7637], ["Se", "2a", 0, 0.2501, 0], ["Se", "2b", 0, 0.7478, 0.5], ["Se", "4c", 0.1649, 0.7494, 0.6637]], "relaxed_in": "r²SCAN+rVV10", "starting_structure": "a calculated one from the Materials Project"}, "values": {"host_band_gap_eV": 1.31, "stable_charges": [1, -1], "transition_levels": [{"charges": "+1/-1", "above_valence_band_eV": 0.59, "below_conduction_band_eV": 0.72}], "formation_energy_with_fermi_level_at_valence_band_top_eV": {"+1": 1.41, "-1": 2.59}, "formation_energy_with_fermi_level_in_mid_gap_eV": 1.93, "growth_for_these_energies": {"favours_the_defect": "most", "chemical_potentials_from_elements_at_0_K_eV": {"F": -3.77, "Te": -0.41}, "in_equilibrium_with": ["the phases into which the crystal would decompose, in its place", "solid CuGaSe₂ from the Materials Project", "solid CuGaTe₂ from the Materials Project", "solid Cu₅Ga (structure by analogy)", "solid GaF₃ from the Materials Project", "solid GaSe from the Materials Project"]}}, "ground_state": {"method": "r²SCAN+rVV10", "program": "our DFT code", "energy_above_hull_meV_per_atom": 17, "magnetic_order": "none"}, "notes_on_the_results": {"notes": ["Aligned by the mean electrostatic potential, HSE06's valence-band top lies 0.45 eV below r²SCAN+rVV10's, and its conduction-band bottom 0.22 eV above r²SCAN+rVV10's, whose gap is 0.64 eV with the supercell's settings. These values leave out spin–orbit coupling, which narrows the ground state's gap by 0.13 eV. Unless it is said below, a deep level stays put while those edges move, so its depth changes by that edge's shift.", "The level (+1/−1) takes more than one electron at once (negative U), and there the charge 0 lies 0.56 eV higher by a hydrogen-like estimate.", "At a charge of +1, it has 2 Ga at 2.01 Å, where Te had 2 Cu at 2.55 Å and 2 Ga at 2.61 Å (of which 2 Cu are now 3.67 to 3.75 Å away), and lies 1.0 Å off the site. At a charge of −1, it has 2 Ga at 1.85 to 2.74 Å and 1 Cu at 2.49 Å, where Te had 2 Cu at 2.55 Å and 2 Ga at 2.61 Å (of which 1 Cu is now 3.13 Å away), and lies 1.1 Å off the site, and one Ga atom has moved 1.1 Å towards the defect's site.", "These energies put the crystal 17 meV per atom above its competing phases of other formulas, which is within the functional's error, so it is taken as level with them, which narrows the chemical potentials' range or fixes them.", "The remaining notes are on the crystal's structure and ground state.", "The ground state's band edges weren't searched for again with spin–orbit coupling, so its gap with that may be too wide."]}, "run_times": {"this_property": ["Our DFT code, r²SCAN single point (24 atoms, 20 k-points): 29 s on 4 vCPUs (AMD EPYC 9R45).", "Our DFT code, r²SCAN single point (24 atoms, 80 k-points): 26 s on 16 vCPUs (AMD EPYC).", "Our DFT code, r²SCAN single point with band energies, 3 runs (24 atoms): from 54 s (35 k-points, bands at 4 k-points) to 5.1 min (42 k-points, bands at 62 k-points) on 4 vCPUs (Intel Xeon), summing to 7.1 min.", "Our DFT code, HSE06 single point with band energies (24 atoms, 25 k-points, bands at 1 k-point): 7.7 min on 32 vCPUs (Intel Xeon).", "Our DFT code, r²SCAN DFPT Γ-point phonons, permittivity and Born charges with their ground state (24 atoms, 80 k-points, further k-points of its own for the field's response): 12 min on 16 vCPUs (AMD EPYC).", "pydefect, finite-size charge corrections, 12 runs: 2 to 3 s each on 4 vCPUs, summing to 25 s.", "Its runs, timed or not, include those on the perfect crystal, and any on an element, but not those behind its hull of competing phases."]}}